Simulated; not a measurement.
{"formula": "La6NiGa2", "space_group": "P-62m", "property": "surface energy and work function", "of": {"face": "(1 0 -1 0)", "termination": "La, with Ga at 0.61 Å beneath it as cut"}, "method": {"name": "r²SCAN on a slab", "program": "dft", "known_error": "In our r²SCAN tests, work functions were 0.2 eV too low on average and up to 0.7 (37 faces of 16 crystals), and five elements' mean surface energies within 21% of measurement; compounds' are untested."}, "notes": ["The surface stress is rough: in our test on one face of a metal, it went from 0.8 to 1.9 N/m with the mesh and the thickness.", "The cut breaks 17.4 La–Ga (3.28 to 3.38 Å) and 11.6 La–La (3.61 Å) bonds per nm², for the two new faces together.", "The slab is bare and stoichiometric. A learned potential (PET-OMat) chose its cut and starting positions, from which r²SCAN relaxed it. A reconstruction may have been missed, and no other thickness was tried."], "values": {"surface_energy_J_per_m2": 0.86, "work_function_eV": 2.75, "tensile_surface_stress_averaged_over_directions_N_per_m": 0.5, "outer_atoms_move_out_from_slab_middle_A": {"La": 0.08}}, "structure": {"cell": {"a": 8.653, "c": 3.986}, "sites": [["La", "3f", 0.4148, 0, 0], ["La", "3g", 0.7628, 0, 0.5], ["Ni", "1a", 0, 0, 0], ["Ga", "2d", "1/3", "2/3", 0.5]], "relaxed_in": "r²SCAN", "starting_structure": "a calculated one from the Alexandria database", "slab": {"atoms": 18, "thickness_A": 15.0, "surface_cell": {"a": 3.99, "b": 8.65, "gamma": 90.0}}}, "ground_state": {"method": "r²SCAN", "program": "dft", "energy_above_hull_meV_per_atom": 42, "magnetic_order": "none"}, "notes_on_the_results": {"notes": ["Another cut of this face gives 0.88 J/m²."]}, "run_times": {"this_property": ["The learned potential PET-OMat, first guess at the structure, which DFT may not use (9 atoms): 12 s on 4 vCPUs (AMD EPYC).", "The learned potential PET-OMat, screening and relaxations of candidate slabs, 3 runs (at most 112 atoms): from 23 s (1 face) to 4.4 min (9 faces) on 16 vCPUs (AMD EPYC), summing to 5.5 min.", "r²SCAN relaxation in a fixed cell, 5 runs (cell with vacuum): from 38 s (18 atoms, 50 k-points, 7 steps) to 3.2 min (36 atoms, 30 k-points, 7 steps) on 16 vCPUs, summing to 9.8 min.", "r²SCAN single point, 6 runs: from 51 s (27 atoms, 49 k-points, cell with vacuum) to 2.6 min (36 atoms, 56 k-points, cell with vacuum) on 16 vCPUs (Intel Xeon), summing to 9.0 min.", "r²SCAN single point, 3 runs (9 atoms): from 75 s (833 k-points) to 3.9 min (882 k-points) on 4 vCPUs (Intel Xeon), summing to 8.9 min.", "Together these used 7.1 vCPU-hours.", "These runs were for 5 cuts of its faces together."]}}